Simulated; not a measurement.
{"formula": "LaPt3Al5", "space_group": "Pnma", "property": "relaxed structure and formation energy", "method": {"name": "r²SCAN", "program": "dft", "known_error": "On alloys and other crystals with few anions or none in our tests, it missed measured formation enthalpies by 0.05 eV per atom and volumes by 1.5% on average. Its competing phases and elements may have used any of our builds. Put on one zero, their energies agreed within 0.13 meV per atom in nine of ten, but about one magnetic run in fifty ended in another state."}, "notes": ["A learned potential took the relaxation's first steps, and DFT finished it. No distortion of lower symmetry was looked for, except any that an order of spins or orbitals brings, so the crystal may be unstable against one.", "The values with spin–orbit coupling rest on a further run, with no atom moved. All the others leave it out.", "The hull is built from a list of measured and predicted phases of these elements, in the same method. Most of those were relaxed by a learned potential and then loosely by DFT, which in a few left the potential's cell as it was.", "In our tests the cohesive energies of 22 transition metals missed by 0.4 eV per atom on average, and a compound carries its elements' errors in proportion.", "The states at the Fermi level are averaged over about 0.1 eV.", "A label such as Pt1 counts that element's sites, in the structure's order.", "The formation energy is relative to double hcp La, fcc Pt and fcc Al.", "Our list of phases has no other structure of this formula, so none was compared."], "values": {"formation_energy_eV_per_atom": -1.117, "energy_above_hull_meV_per_atom": 0, "cohesive_energy_eV_per_atom": 5.44, "band_gap_eV": 0.0, "states_at_fermi_level_per_eV_per_atom": 0.36, "unenhanced_sommerfeld_coefficient_mJ_per_K2_per_mol_of_atoms": 0.84, "density_g_per_cm3": 9.0, "volume_Å3_per_atom": 17.61, "magnetic_order": "none", "formation_energy_with_spin_orbit_eV_per_atom": -1.11, "band_gap_with_spin_orbit_eV": 0.0, "states_at_fermi_level_with_spin_orbit_per_eV_per_atom": 0.35, "dimensions_of_bonding": 3, "is_polar": false, "nearest_neighbours_Å": {"Pt–Al": 2.46, "La–Al": 3.24}, "neighbours": {"La": "11 Al at 3.24 to 3.60 Å and 6 Pt (2 at 3.25, 2 at 3.28 and 2 at 3.30 Å)", "Pt1": "7 Al at 2.50 to 2.63 Å and 2 La at 3.30 Å", "Pt2 and Pt3": "7 Al at 2.46 to 2.73 Å, 1 Pt at 3.05 Å and 2 La at 3.25 to 3.28 Å", "Al1": "4 Pt (1 at 2.46, 2 at 2.51 and 1 at 2.52 Å), 5 Al (2 at 2.75, 1 at 2.79 and 2 at 2.82 Å) and 1 La at 3.24 Å", "Al2": "5 Pt (1 at 2.50, 2 at 2.68 and 2 at 2.73 Å), 6 Al at 2.79 to 3.27 Å and 1 La at 3.50 Å [2 more Al at 3.47 Å]", "Al3": "4 Pt (1 at 2.54, 2 at 2.57 and 1 at 2.59 Å), 5 Al (1 at 2.84, 2 at 2.93 and 2 at 3.27 Å) and 3 La (2 at 3.39 and 1 at 3.43 Å)", "Al4 and Al5": "4 Pt at 2.55 to 2.68 Å, 5 Al at 2.82 to 3.05 Å and 3 La at 3.33 to 3.60 Å"}, "lowest_mixture_of_other_formulas": [{"formula": "La2Pt9Al16", "space_group": "Immm", "share_of_atoms": 0.6, "formation_energy_eV_per_atom": -1.076, "structure_is_by_analogy": true}, {"formula": "LaPt2Al4", "space_group": "Pnma", "share_of_atoms": 0.233, "formation_energy_eV_per_atom": -1.05, "structure_is_by_analogy": true}, {"formula": "LaPt2Al2", "space_group": "I4/mmm", "share_of_atoms": 0.167, "formation_energy_eV_per_atom": -1.206, "structure_is_from": "Alexandria"}], "energy_above_that_mixture_meV_per_atom": -25}, "structure": {"cell": {"a": 20.695, "b": 4.162, "c": 7.359}, "sites": [["La", "4c", 0.1399, 0.25, 0.1156], ["Pt", "4c", 0.2367, 0.25, 0.6121], ["Pt", "4c", 0.4158, 0.25, 0.9227], ["Pt", "4c", 0.4287, 0.25, 0.3356], ["Al", "4c", 0.0172, 0.25, 0.3884], ["Al", "4c", 0.1165, 0.25, 0.6443], ["Al", "4c", 0.2908, 0.25, 0.9216], ["Al", "4c", 0.2998, 0.25, 0.3062], ["Al", "4c", 0.4926, 0.25, 0.6319]], "relaxed_in": "r²SCAN", "before_relaxation": {"source": "a guess, made by putting other elements into another crystal's structure, and relaxing or resizing it with learned potentials", "space_group": "Pnma", "cell": {"a": 20.801, "b": 4.166, "c": 7.337}, "sites": [["La", "4c", 0.1407, 0.25, 0.1184], ["Pt", "4c", 0.2363, 0.25, 0.6142], ["Pt", "4c", 0.4155, 0.25, 0.927], ["Pt", "4c", 0.4283, 0.25, 0.3374], ["Al", "4c", 0.0176, 0.25, 0.3854], ["Al", "4c", 0.1155, 0.25, 0.6459], ["Al", "4c", 0.2912, 0.25, 0.9242], ["Al", "4c", 0.3004, 0.25, 0.3088], ["Al", "4c", 0.4917, 0.25, 0.6331]]}}, "notes_on_the_results": {"notes": ["The relaxed crystal is itself among the listed phases, one built by analogy with a form of CePt₃Al₅.", "No lower state came from starting with parallel spins."]}, "run_times": {"relaxation_and_ground_state": ["The learned potential PET-MAD, first guess at the structure, which DFT may not use (36 atoms): 14 s on 4 vCPUs (AMD EPYC).", "r²SCAN single point, 5 runs (36 atoms): from 12 s (56 k-points, light settings) to 31 s (56 k-points, spin-polarised, light settings) on 16 vCPUs, summing to 1.8 min.", "r²SCAN relaxation (36 atoms, 60 k-points, 5 steps): 53 s on 16 vCPUs (Intel Xeon).", "r²SCAN single point with band energies (36 atoms, 80 k-points, bands at 94 k-points): 46 s on 16 vCPUs (AMD EPYC).", "r²SCAN single point with density of states (36 atoms, 30 k-points, 240-point k-mesh for the density of states): 29 s on 16 vCPUs (AMD EPYC).", "r²SCAN+SOC single point with density of states (36 atoms, 30 k-points, 240-point k-mesh for the density of states): 75 s on 16 vCPUs (AMD EPYC).", "Together these used 84 vCPU-minutes."]}}